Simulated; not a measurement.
{"material": "amorphous In₈₅Si₈Ga₇ oxide", "family": "amorphous oxide semiconductors", "design": {"base": "In", "second": "Si", "second_percent": 8, "third": "Ga", "third_percent": 7, "fourth": null, "fourth_percent": 0}, "nominal_atomic_percent": {"Ga": 2.76, "In": 33.46, "O": 60.63, "Si": 3.15}, "method": "One cell of this glass, which learned potentials quenched from the melt and DFT then relaxed. One cell's values scatter about the glass's. Springs kept the hot anions from pairing. So fast a quench leaves more disorder than a real glass has, and the composition may really crystallise or unmix. VASP then calculated the cells in r²SCAN+rVV10 at one k-point, without spin. A cell counts as relaxed if no force is over 0.15 eV/Å. A learned potential proposes how the ions follow a strain or a field, and directions in which it slides are pinned. That can leave one cell's modulus a fifth too high. The moduli are Voigt's averages, an upper bound. Neighbours are counted within 1.32 times the cation's usual distance to its three nearest anions, and their means are over the cations. The mean bond length averages each kind of bond's median. The formation energy is from the elements' crystals and molecules, whose runs had their own cutoff and k-meshes, with no correction. The electrons' responses are plain r²SCAN's. The spectrum is of independent electrons on a finer mesh, with the empty bands raised by HSE06's shift. Tauc's line is fitted where α is 30,000 to 200,000 per cm, and no gap is given where it ends well below the cells' lowest transitions. The index is at 633 nm, from ε∞ in a finite field, with that spectrum's dispersion.", "check_against_measurements": {"summary": "Against measurements on dense films and bulk glasses of oxides and oxynitrides, this method's mean error, and its root-mean-square error in a change, were: density 1% low and 5% (45 cases); Young's modulus 18% low and 21% (29 cases); index 1% high and 3% (34 cases); dielectric constant κ 3% low and 37% (76 cases); Tauc gap 13% low and 23% (31 cases, and 1 with no value). Over amorphous materials of all sorts, they were 1% high and 2% for 50 bond lengths, and 1% high and 13% for 53 coordination numbers. No formation energy or thermal conductivity was compared.", "properties": {"density": {"bar": "met", "least_change_taken_as_resolved": "12%"}, "Young's modulus": {"bar": "missed, with an error in a change of 21% (23% among films), against a bar of 11% and 64% for predicting no change", "least_change_taken_as_resolved": "26%"}, "refractive index": {"bar": "missed, with an error in a change of 4.1% among films, against a bar of 3.5% and 19% for predicting no change", "least_change_taken_as_resolved": "7%"}, "dielectric constant κ": {"bar": "missed, with an error in a change of 37% (45% among films), against a bar of 15% and 90% for predicting no change", "least_change_taken_as_resolved": "57%"}, "mean bond length": {"bar": "missed, with an error in a change of 2.7% among films, against a bar of 2% and 22% for predicting no change", "least_change_taken_as_resolved": "4%"}, "mean coordination number": {"bar": "missed, with an error in a change of 13% (15% among films), against a bar of 10% and 69% for predicting no change", "least_change_taken_as_resolved": "17%"}}}, "atoms_in_the_cell": {"Ga": 3, "In": 33, "O": 60, "Si": 3}, "density_g_per_cm3": 6.246, "youngs_modulus_gpa": 98.443, "mean_coordination": 5.282, "mean_bond_length_angstrom": 2.102, "formation_energy_ev_per_atom": -1.889, "bulk_modulus_gpa": 97.024, "shear_modulus_gpa": 36.984, "failures": [], "structure_from_the_learned_potential": {"cubic_cell_side_angstrom": 11.045, "positions_angstrom": {"Ga": [[10.428, 5.309, 6.614], [5.442, 6.416, 4.033], [1.444, 4.673, 2.185]], "In": [[8.919, 10.18, 0.146], [2.98, 7.961, 2.219], [0.546, 1.604, 2.283], [7.049, 5.752, 6.352], [5.786, 10.355, 2.924], [6.025, 10.949, 5.916], [9.251, 8.343, 6.003], [8.45, 6.914, 2.968], [3.588, 3.056, 10.402], [3.878, 5.467, 7.45], [8.926, 6.584, 9.582], [6.499, 8.316, 8.712], [1.84, 3.065, 5.245], [5.052, 2.682, 7.082], [1.6, 6.619, 4.595], [3.42, 8.272, 9.873], [7.138, 3.648, 3.018], [8.393, 1.163, 8.562], [0.977, 5.049, 9.634], [4.489, 5.291, 1.336], [3.023, 11.036, 4.559], [9.5, 4.064, 0.668], [0.919, 7.883, 7.728], [0.181, 7.587, 0.528], [0.269, 9.493, 3.002], [2.731, 0.347, 7.918], [11.024, 11.043, 6.515], [9.459, 2.837, 5.48], [8.939, 0.392, 3.709], [2.696, 10.83, 0.73], [5.677, 0.2, 9.293], [4.011, 8.445, 6.466], [6.033, 8.288, 0.767]], "O": [[9.785, 8.477, 10.368], [2.809, 4.402, 8.996], [6.623, 1.291, 7.339], [6.349, 7.034, 2.476], [1.671, 0.977, 5.852], [9.937, 8.103, 2.239], [8.766, 4.595, 6.33], [7.123, 7.235, 10.394], [9.784, 0.909, 10.15], [10.155, 9.956, 4.778], [4.494, 7.331, 8.35], [10.627, 1.699, 4.155], [4.262, 9.598, 1.748], [4.698, 1.063, 3.42], [1.323, 6.519, 2.031], [10.455, 5.754, 10.909], [10.023, 11.03, 1.932], [9.371, 1.188, 6.779], [8.682, 4.979, 2.422], [3.879, 1.625, 0.965], [10.42, 9.264, 7.448], [1.806, 0.01, 2.826], [2.557, 2.562, 3.151], [1.188, 1.247, 0.174], [7.921, 7.296, 4.912], [1.929, 8.568, 4.011], [2.86, 10.286, 9.769], [3.522, 3.782, 6.181], [8.011, 7.246, 7.67], [2.423, 6.784, 6.56], [4.15, 7.167, 0.515], [7.61, 2.932, 1.055], [10.681, 6.057, 8.273], [0.085, 3.512, 1.76], [1.329, 4.708, 4.034], [2.275, 9.51, 7.051], [8.102, 4.449, 10.099], [7.238, 9.903, 1.452], [4.172, 0.88, 6.258], [6.42, 4.926, 4.465], [4.151, 1.664, 8.912], [10.83, 6.891, 5.71], [5.451, 4.09, 10.831], [7.264, 10.401, 4.384], [3.802, 6.257, 3.213], [5.284, 9.381, 10.177], [5.515, 9.711, 7.492], [5.795, 4.559, 7.594], [1.51, 9.086, 1.114], [5.204, 6.871, 5.794], [7.879, 2.164, 4.224], [1.578, 7.269, 9.675], [0.834, 1.033, 8.519], [7.642, 10.391, 9.368], [10.981, 3.2, 9.928], [0.198, 3.698, 6.373], [5.016, 3.537, 2.476], [4.58, 9.645, 4.724], [2.672, 4.372, 0.785], [6.847, 2.062, 9.784]], "Si": [[4.023, 2.24, 2.503], [6.947, 3.428, 10.662], [0.227, 1.592, 9.928]]}}, "structure_relaxed_by_dft": {"cubic_cell_side_angstrom": 11.026, "positions_angstrom": {"Ga": [[10.411, 5.296, 6.595], [5.427, 6.394, 4.032], [1.432, 4.672, 2.179]], "In": [[8.904, 10.163, 0.138], [2.984, 7.954, 2.214], [0.541, 1.598, 2.281], [7.033, 5.746, 6.346], [5.795, 10.292, 2.945], [6.03, 10.945, 5.907], [9.224, 8.338, 5.982], [8.445, 6.907, 2.965], [3.563, 3.047, 10.377], [3.871, 5.469, 7.441], [8.909, 6.565, 9.557], [6.496, 8.32, 8.692], [1.835, 3.059, 5.235], [5.051, 2.692, 7.056], [1.594, 6.616, 4.59], [3.411, 8.271, 9.86], [7.127, 3.633, 3.02], [8.368, 1.161, 8.551], [0.972, 5.044, 9.625], [4.48, 5.278, 1.328], [3.022, 11.016, 4.54], [9.476, 4.05, 0.665], [0.909, 7.873, 7.72], [0.184, 7.58, 0.518], [0.277, 9.482, 2.991], [2.732, 0.37, 7.885], [11.015, 11.009, 6.505], [9.427, 2.817, 5.488], [8.922, 0.379, 3.707], [2.705, 10.82, 0.724], [5.639, 0.198, 9.293], [3.998, 8.439, 6.456], [6.033, 8.261, 0.763]], "O": [[9.759, 8.457, 10.343], [2.796, 4.402, 8.972], [6.624, 1.32, 7.311], [6.34, 7.028, 2.477], [1.675, 0.973, 5.845], [9.929, 8.091, 2.233], [8.741, 4.582, 6.323], [7.11, 7.207, 10.368], [9.757, 0.908, 10.141], [10.149, 9.932, 4.765], [4.486, 7.332, 8.337], [10.607, 1.698, 4.157], [4.265, 9.585, 1.752], [4.719, 1.042, 3.404], [1.32, 6.521, 2.026], [10.433, 5.742, 10.901], [10.002, 11.018, 1.924], [9.355, 1.163, 6.771], [8.66, 4.972, 2.416], [3.884, 1.624, 0.959], [10.39, 9.246, 7.437], [1.809, 0.008, 2.813], [2.567, 2.537, 3.159], [1.197, 1.256, 0.169], [7.901, 7.275, 4.9], [1.941, 8.571, 4.013], [2.899, 10.305, 9.736], [3.512, 3.79, 6.17], [8.0, 7.246, 7.649], [2.408, 6.78, 6.554], [4.142, 7.153, 0.513], [7.588, 2.925, 1.056], [10.662, 6.054, 8.259], [0.075, 3.502, 1.764], [1.323, 4.701, 4.03], [2.257, 9.502, 7.044], [8.085, 4.429, 10.066], [7.241, 9.879, 1.46], [4.173, 0.891, 6.223], [6.401, 4.896, 4.471], [4.143, 1.687, 8.876], [10.795, 6.88, 5.68], [5.428, 4.086, 10.806], [7.279, 10.336, 4.406], [3.784, 6.237, 3.208], [5.281, 9.359, 10.175], [5.485, 9.723, 7.487], [5.788, 4.562, 7.597], [1.523, 9.076, 1.088], [5.191, 6.862, 5.794], [7.846, 2.135, 4.224], [1.575, 7.261, 9.665], [0.824, 1.02, 8.502], [7.622, 10.361, 9.345], [10.953, 3.199, 9.909], [0.198, 3.673, 6.377], [5.013, 3.535, 2.472], [4.578, 9.612, 4.713], [2.656, 4.366, 0.776], [6.816, 2.037, 9.779]], "Si": [[4.037, 2.227, 2.503], [6.923, 3.416, 10.636], [0.22, 1.59, 9.909]]}}, "run_times": ["melt and quench on the learned potential PET-MAD-S 1.6 (with VASP's single points, to correct its pressure), 6 runs (99 to 102 atoms): 2,326 to 5,175 s each on 16 vCPUs (AMD EPYC, Intel Xeon).", "r²SCAN+rVV10 relaxation in VASP, 6 runs (99 to 102 atoms): 1,292 to 3,974 s each on 16 vCPUs (AMD EPYC, Intel Xeon).", "r²SCAN response to a field in VASP, 4 runs (99 atoms): 1,876 to 3,762 s each on 16 vCPUs (AMD EPYC, Intel Xeon).", "r²SCAN+rVV10 force constants in VASP, 4 runs (99 atoms): 1,547 to 1,956 s each on 16 vCPUs (AMD EPYC, Intel Xeon).", "r²SCAN+rVV10 elastic constants in VASP, 6 runs (99 to 102 atoms): 2,316 to 3,424 s each on 16 vCPUs (AMD EPYC, Intel Xeon).", "HSE06 levels in VASP, 4 runs (99 atoms): 353 to 471 s each on 16 vCPUs (AMD EPYC).", "r²SCAN optical spectrum in VASP, 4 runs (99 atoms): 1,809 to 3,729 s each on 16 vCPUs (AMD EPYC)."]}